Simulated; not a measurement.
{"formula": "YSc5N6", "space_group": "C2/m", "property": "vacancy", "of": {"defect": "Y vacancy", "charge": 0}, "method": {"name": "r²SCAN supercell, relaxed in a fixed cell", "program": "dft", "known_error": "In 25 pure metals the vacancy's energy was 0.3 eV from the measured one on average and up to 1.1 eV off, and five vacancies other than O's in compounds with a gap were 0.2 to 1.1 eV too low; no alloy or metallic compound was checked, and of magnetic compounds only two oxides, whose O vacancies were 0.3 and 0.9 eV too high."}, "notes": ["It is in a supercell of 96 atoms that repeats every 11.2 Å.", "In the compound the chemical potential of Y is at most its element's, and wherever it is lower, the vacancy costs less by as much.", "Only the neutral defect was calculated, though in a crystal with a gap a charged one may cost less."], "caution": "Some of these results are doubtful; see the notes after them.", "values": {"formation_energy_with_its_atom_put_in_its_element_eV": 8.02, "the_same_with_no_atom_moved_eV": 9.83, "element_as": "hcp Y (space group P6_3/mmc, ferromagnetic in r²SCAN, unlike the real metal; the moments lower that metal by about 40 meV per Y atom)", "change_of_net_moment_muB": null}, "structure": {"cell": {"a": 5.6, "b": 9.701, "c": 5.595, "beta": 109.46}, "sites": [["Y", "2a", 0, 0, 0], ["Sc", "2d", 0, 0.5, 0.5], ["Sc", "4g", 0, 0.3337, 0], ["Sc", "4h", 0, 0.1689, 0.5], ["N", "4i", 0.2582, 0, 0.7446], ["N", "8j", 0.2434, 0.3284, 0.7453]], "relaxed_in": "r²SCAN", "starting_structure": "a calculated one from the Alexandria database"}, "ground_state": {"method": "r²SCAN", "program": "dft", "energy_above_hull_meV_per_atom": 39, "magnetic_order": "none"}, "notes_on_the_results": {"notes": ["Relaxing moves the nearest atoms: 6 N by 0.10 Å outwards.", "It has no moment in this cell, where both spins share an odd number of electrons equally, though a lone vacancy would have at least one unpaired. The crystal's gap in r²SCAN is 0.38 eV, and the vacancy leaves 3.0 holes in the valence band or near it. Electrons or holes crowd the band of so small a cell, and an estimate of that, 0.96 eV, has been taken off the energy. Even so, the vacancy's energy can lie 0.5 eV from a lone one's.", "Many real oxides, nitrides and halides trap a hole on one or two anions beside a cation's vacancy, and a functional without exact exchange tends to spread it. So such a vacancy's empty levels may lie much deeper in the gap, and nothing here shows that it is a shallow acceptor.", "A learned potential (PET-OMat) gave DFT its first guess, and found no other low minimum by pushing the atoms around this vacancy. Six further starting structures for DFT had a new bond between two of the vacancy's anions, or one anion moved into the empty site. Those gave no clearly lower form. Also relaxed: the same site from a starting structure with bonded anions, 2.28 eV higher (its largest move is N's 2.13 Å, its shortest new contact is N–N at 1.28 Å and its highest filled level lies about 0.6 eV above the valence band); the same site from a starting structure with bonded anions, 2.31 eV higher (its largest move is N's 2.20 Å, its shortest new contact is N–N at 1.27 Å and its highest filled level lies about 0.6 eV above the valence band); the same site from a starting structure with bonded anions, 2.49 eV higher (its largest move is N's 1.07 Å, its shortest new contact is N–N at 1.27 Å and its highest filled level lies about 0.7 eV above the valence band).", "The remaining notes are on the crystal's structure and ground state.", "In r²SCAN, a gap as narrow as this crystal's is often half the real one, or less."]}, "run_times": {"this_property": ["The learned potential PET-OMat, relaxations of a supercell with a vacancy (95 atoms, 1 defect position): 48 s on 16 vCPUs (AMD EPYC).", "r²SCAN relaxation in a fixed cell, 12 runs (8 k-points): from 23 s (96 atoms, 4 steps) to 5.3 min (95 atoms, spin-polarised, 8 steps) on 16 vCPUs (AMD EPYC), summing to 24 min.", "r²SCAN single point, 20 runs (95 atoms): from 20 s (8 k-points) to 3.2 min (8 k-points, spin-polarised) on 16 vCPUs (AMD EPYC), summing to 28 min.", "r²SCAN single point (12 atoms, 64 k-points): 4 s on 4 vCPUs (AMD EPYC 9R45).", "Together these used 14 vCPU-hours.", "Its runs, timed or not, include those on the perfect crystal, but not any shared ones behind its element's energy."]}}